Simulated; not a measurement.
{"formula": "RbSr2IO6", "space_group": "R-3", "property": "Bader charges", "method": {"name": "r²SCAN, with Bader's analysis of the density", "program": "our DFT code", "known_error": "In our tests on over 100 crystals, our DFT code's and VASP's mean charges of an element differed by 0.01 e in the median, and by about 0.3 e at most, in perchlorates, where our DFT code's match a calculation with all the electrons."}, "notes": ["A Bader charge is not an oxidation state: in a salt it's usually smaller, and in an alloy it also counts how the atoms share the space.", "Our own script averages the atoms' charges, and gives any maximum of the density on a bond between two like atoms of a non-metal or metalloid to those atoms.", "The values leave out spin–orbit coupling.", "The remaining notes are on the crystal's structure and ground state.", "The gap in r²SCAN is typically 20 to 30% too narrow, by our tests."], "values": {"mean_charges_e": {"Rb": 0.85, "Sr": 1.65, "I": 3.63, "O": -1.3}, "mean_basin_volumes_Å3": {"Rb": 23.8, "Sr": 18.5, "I": 8.4, "O": 16.0}}, "structure": {"cell": {"a": 6.297, "c": 14.43}, "sites": [["Rb", "3a", 0, 0, 0], ["Sr", "6c", 0, 0, 0.2707], ["I", "3b", 0, 0, 0.5], ["O", "18f", -0.0025, 0.2411, 0.423]], "relaxed_in": "r²SCAN", "starting_structure": "a calculated one from the Alexandria database"}, "ground_state": {"method": "r²SCAN", "program": "our DFT code", "energy_above_hull_meV_per_atom": 32, "magnetic_order": "none"}, "notes_on_the_results": {"notes": ["The remaining notes are on the crystal's structure and ground state.", "The crystal lies 32 meV per atom above another structure of this formula, one built by analogy with a form of NaSr₂IO₆, in space group P2_1/c."]}, "run_times": {"this_property": ["Our DFT code, r²SCAN single point with Bader charges (10 atoms, 6×6×6 k-mesh): 16 s on 4 vCPUs (Intel Xeon)."]}}